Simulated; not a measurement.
{"formula": "FeTiO3", "space_group": "R-3", "property": "the elastic constants, and the bulk, shear and Young's moduli, in a hybrid", "method": {"name": "small strains in a hybrid, starting from the crystal as relaxed in HSEsol", "program": "dft", "run_in": "HSEsol", "as_run": ["The DFT code strained the relaxed crystal in HSEsol. Its stresses aren't corrected for its coarse k-mesh, since we make no such correction for a magnetic insulator."], "in_general": "The crystal is strained slightly along each independent direction, in the hybrid that relaxed it and its own magnetic order. Each cell's atoms are relaxed on a coarse k-mesh, and r²SCAN's change of stress on a fine one corrects for that, except in a magnetic or correlated insulator, or where a strain nearly closes r²SCAN's gap. The moduli are Hill's means at 0 K. The DFT code relaxes the crystal and each strained cell's atoms, and gives the stresses. Our own scripts combine them and fit the constants."}, "notes": ["The DFT code strained the relaxed crystal in HSEsol. Its stresses aren't corrected for its coarse k-mesh, since we make no such correction for a magnetic insulator."], "structure": {"cell": {"a": 5.036, "c": 13.963}, "sites": [["Fe", "6c", 0, 0, 0.1453], ["Ti", "6c", 0, 0, 0.3536], ["O", "18f", 0.0168, 0.3733, 0.9218]], "relaxed_in": "HSEsol", "starting_structure": "a measured one from the Crystallography Open Database"}, "values": {"bulk_modulus_in_GPa": 201, "shear_modulus_in_GPa": 70, "Young's_modulus_in_GPa": 189}, "notes_on_the_results": {"notes": ["Elastic constants in GPa (atoms relaxed under strains of about 1%, x along a and y in the plane of a and b, averaged over magnetic domains): C₁₁ = 339, C₁₂ = 184, C₁₃ = 130, C₃₃ = 268, C₄₄ = 56.9, C₁₄ = −0.8, C₁₅ = 6.4.", "A polycrystal, by Hill's mean: bulk modulus 201 GPa, shear modulus 70.2 GPa, Young's modulus 189 GPa, Poisson's ratio 0.34."]}, "run_times": {"this_calculation": ["HSEsol relaxation in a fixed cell for the elastic constants, 13 runs (10 atoms, 100 k-points, spin-polarised): from 16 min (6 steps) to 54 min (9 steps) on 16 vCPUs (AMD EPYC), summing to 6.6 h."]}}